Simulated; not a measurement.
{"formula": "NaAuO", "space_group": "I4/mmm", "property": "refractive index and optical absorption", "method": {"name": "r²SCAN by independent particles, moved to HSE06's gap, without excitons, local fields, phonons or spin–orbit coupling", "program": "dft", "known_error": "In our tests on 54 crystals with direct gaps over 1.2 eV, it missed the refractive index measured below the gap by 3% on average, while Abbe numbers were about a quarter too high, and absorption near the edge was often only half the measured."}, "notes": ["If p, d or f levels of Au form a band edge, spin–orbit coupling mixes them, which can shrink the spread between polarisations.", "The onsets share the error of HSE06's gap. In our tests on 150 semiconductors to which it gave 1 to 4 eV, HSE06 missed the measured gap by 0.3 eV on average, and was up to about 1 eV too narrow in ionic ones.", "The remaining notes are on the crystal's structure and ground state.", "In our tests on compounds of Rh, Ir, Pd, Pt or Au with oxygen or a halogen, the gap in r²SCAN was typically 30 to 50% narrower than HSE06's, which may itself be too wide.", "With spin–orbit coupling a gap in r²SCAN is usually too narrow, so it needn't be nearer the real one than the gap without."], "caution": "Some of these results are doubtful; see the notes after them.", "values": {"refractive_index_at_long_wavelengths": 2.21, "electronic_permittivity": 4.89, "refractive_index_at_589_nm": 2.36, "refractive_index_at_589_nm_by_polarisation": {"across c": 2.44, "along c": 2.19}, "birefringence_at_long_wavelengths": 0.181, "birefringence_at_589_nm": 0.248, "abbe_number": null, "onset_of_direct_absorption_at_1_per_μm_eV": 2.72, "onset_above_band_gap_eV": 0.65, "onset_of_direct_absorption_at_10_per_μm_eV": 3.79, "direct_absorption_at_589_nm_per_μm": 0, "efficiency_of_an_ideal_solar_cell_0.5_μm_thick_by_direct_absorption_percent": 5.9}, "structure": {"cell": {"a": 9.278, "c": 4.697}, "sites": [["Na", "8i", 0.3297, 0, 0], ["Au", "8h", 0.3383, 0.3383, 0], ["O", "8j", 0.1891, 0.5, 0]], "relaxed_in": "r²SCAN", "starting_structure": "a calculated one, made by putting other elements into a structure from the Materials Project or the Crystallography Open Database and relaxing it with the learned potential PET-OMat"}, "ground_state": {"method": "r²SCAN", "program": "dft", "energy_above_hull_meV_per_atom": 3, "magnetic_order": "none"}, "notes_on_the_results": {"notes": ["Every transition is moved up by 0.71 eV, which makes the least direct gap 2.72 eV, as in HSE06. The band gap in HSE06 is 2.08 eV, and without phonons nothing is absorbed between the two.", "The transition across r²SCAN's least direct gap, at Γ, is allowed: its Kane energy 2|p|²/m is 2.27 eV, as a mean over polarisations (3.4 across c and 0.00 along c). That is summed over the 2 transitions within about 0.03 eV of the lowest.", "Some polarisation reaches 1 per μm at 2.72 eV, and at 3.38 eV all of them do, a spread of 0.66 eV. By axis, it is first reached at 2.72 eV across c and 3.38 eV along c.", "Up to 10 eV, the mean ε₂, smoothed by 0.1 eV, has peaks of 6.6 at 4.6 eV and 4.8 at 7.0 eV.", "The mean index rises by 0.1650 from 656 to 486 nm, for an Abbe number of 8.3, which doesn't count, since the crystal absorbs at or near those wavelengths.", "Sunlight (AM1.5G) offers 12.9 mA/cm² above the band gap of 2.08 eV, of which a film 500 nm thick on a mirror, with no reflection at its front, absorbs 3.7 by direct transitions. With only the radiative loss of a perfect absorber with that gap, a film's efficiency would be 5.9%. With so indirect a gap a real film also absorbs with a phonon's help, as silicon does, and could be far more efficient.", "Spin–orbit coupling, which is left out, narrows the least direct gap by 0.38 eV, and may move the onsets by as much. A solar cell's efficiency could be far from this one."]}, "run_times": {"this_property": ["HSE06 single point with band energies (12 atoms, 45 k-points, bands at 6 k-points): 15 s on 16 vCPUs (Intel Xeon).", "r²SCAN single point with independent-particle optics (12 atoms, 81 k-points, 110 bands, k·p interpolation between the k-points): 96 s on 4 vCPUs (Intel Xeon).", "r²SCAN single point with independent-particle optics (12 atoms, 81 k-points, 1 k-point for the optics, 19 empty bands): 16 s on 4 vCPUs (Intel Xeon).", "Together these used 11 vCPU-minutes."]}}